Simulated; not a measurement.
{"formula": "K2BaPbF6", "space_group": "P2_1/c", "property": "Bader charges", "method": {"name": "r²SCAN, with Bader's analysis of the density", "program": "our DFT code", "known_error": "In our tests on over 100 crystals, our DFT code's and VASP's mean charges of an element differed by 0.01 e in the median, and by about 0.3 e at most, in perchlorates, where our DFT code's match a calculation with all the electrons."}, "notes": ["A Bader charge is not an oxidation state: in a salt it's usually smaller, and in an alloy it also counts how the atoms share the space.", "Our own script averages the atoms' charges, and gives any maximum of the density on a bond between two like atoms of a non-metal or metalloid to those atoms.", "The values leave out spin–orbit coupling.", "The remaining notes are on the crystal's structure and ground state.", "Without spin–orbit coupling, the gap in r²SCAN of a halide of Tl or Pb is typically about 10% too narrow.", "With spin–orbit coupling a gap in r²SCAN is usually too narrow, so it needn't be nearer the real one than the gap without."], "values": {"mean_charges_e": {"K": 0.89, "Ba": 1.7, "Pb": 1.58, "F": -0.84}, "mean_basin_volumes_Å3": {"K": 20.7, "Ba": 25.8, "Pb": 22.6, "F": 19.0}}, "structure": {"cell": {"a": 6.518, "b": 6.77, "c": 11.277, "beta": 124.66}, "sites": [["K", "4e", 0.2732, 0.0574, 0.7504], ["Ba", "2a", 0, 0, 0], ["Pb", "2d", 0.5, 0, 0.5], ["F", "4e", 0.1197, 0.0747, 0.2583], ["F", "4e", 0.2805, 0.6964, 0.0753], ["F", "4e", 0.3869, 0.2069, 0.0776]], "relaxed_in": "r²SCAN", "starting_structure": "a calculated one from the Alexandria database"}, "ground_state": {"method": "r²SCAN", "program": "our DFT code", "energy_above_hull_meV_per_atom": 67, "magnetic_order": "none"}, "run_times": {"this_property": ["Our DFT code, r²SCAN single point with Bader charges (20 atoms, 96 k-points): 10 s on 16 vCPUs (Intel Xeon)."]}}